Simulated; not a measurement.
{"material": "amorphous In₆₁Ga₂₄Sn₁₅ oxide", "family": "amorphous oxide semiconductors", "design": {"base": "In", "second": "Sn", "second_percent": 15, "third": "Ga", "third_percent": 24, "fourth": null, "fourth_percent": 0}, "nominal_atomic_percent": {"Ga": 9.32, "In": 23.69, "O": 61.17, "Sn": 5.83}, "method": "One cell of this glass, which learned potentials quenched from the melt and DFT then relaxed. One cell's values scatter about the glass's. Springs kept the hot anions from pairing. So fast a quench leaves more disorder than a real glass has, and the composition may really crystallise or unmix. VASP then calculated the cells in r²SCAN+rVV10 at one k-point, without spin. A cell counts as relaxed if no force is over 0.15 eV/Å. A learned potential proposes how the ions follow a strain or a field, and directions in which it slides are pinned. That can leave one cell's modulus a fifth too high. The moduli are Voigt's averages, an upper bound. Neighbours are counted within 1.32 times the cation's usual distance to its three nearest anions, and their means are over the cations. The mean bond length averages each kind of bond's median. The formation energy is from the elements' crystals and molecules, whose runs had their own cutoff and k-meshes, with no correction. The electrons' responses are plain r²SCAN's. ε∞ is from our DFT code, by perturbation theory on a 3×3×3 mesh, with the cells as VASP had relaxed them. The ions' part of κ is VASP's, with Born charges from a finite field at one k-point. The spectrum is VASP's, of independent electrons on a 3×3×3 mesh, with the empty bands raised by HSE06's shift. Tauc's line is fitted where α is 30,000 to 200,000 per cm, and no gap is given where it ends well below the cells' lowest transitions. The index is at 633 nm, from our DFT code's ε∞, with that spectrum's dispersion.", "check_against_measurements": {"summary": "Against measurements on dense films and bulk glasses of oxides and oxynitrides, this method's mean error, and its root-mean-square error in a change, were: density 1% low and 5% (45 cases); Young's modulus 18% low and 21% (29 cases); index 1% high and 3% (34 cases); dielectric constant κ 3% low and 37% (76 cases); Tauc gap 13% low and 23% (31 cases, and 1 with no value). Over amorphous materials of all sorts, they were 1% high and 2% for 50 bond lengths, and 1% high and 13% for 53 coordination numbers. No formation energy or thermal conductivity was compared. Those cases had ε∞ from VASP's finite field at one k-point, so the index and κ with our DFT code's ε∞ haven't been compared with measurements.", "properties": {"density": {"bar": "met", "least_change_taken_as_resolved": "12%"}, "Young's modulus": {"bar": "missed, with an error in a change of 21% (23% among films), against a bar of 11% and 64% for predicting no change", "least_change_taken_as_resolved": "26%"}, "refractive index": {"bar": "missed, with an error in a change of 4.1% among films, against a bar of 3.5% and 19% for predicting no change", "least_change_taken_as_resolved": "7%"}, "dielectric constant κ": {"bar": "missed, with an error in a change of 37% (45% among films), against a bar of 15% and 90% for predicting no change", "least_change_taken_as_resolved": "57%"}, "mean bond length": {"bar": "missed, with an error in a change of 2.7% among films, against a bar of 2% and 22% for predicting no change", "least_change_taken_as_resolved": "4%"}, "mean coordination number": {"bar": "missed, with an error in a change of 13% (15% among films), against a bar of 10% and 69% for predicting no change", "least_change_taken_as_resolved": "17%"}}}, "atoms_in_the_cell": {"Ga": 10, "In": 24, "O": 61, "Sn": 5}, "density_g_per_cm3": 6.495, "youngs_modulus_gpa": 118.112, "mean_coordination": 5.385, "mean_bond_length_angstrom": 2.074, "formation_energy_ev_per_atom": -1.844, "static_dielectric_constant": 15.453, "refractive_index": 2.122, "bulk_modulus_gpa": 119.079, "shear_modulus_gpa": 44.247, "electronic_dielectric_constant": 4.266, "hse06_gap_between_levels_at_gamma_ev": 2.362, "failures": [], "structure_from_the_learned_potential": {"cubic_cell_side_angstrom": 10.888, "positions_angstrom": {"Ga": [[5.279, 4.799, 0.953], [6.762, 9.505, 10.042], [10.548, 6.214, 0.502], [8.807, 2.479, 4.017], [10.011, 8.066, 4.899], [9.173, 10.817, 5.974], [1.245, 9.686, 6.928], [3.389, 7.142, 7.074], [1.399, 4.553, 6.491], [1.999, 6.953, 4.182]], "In": [[6.485, 2.183, 6.054], [9.061, 8.364, 1.726], [5.028, 8.535, 1.997], [8.179, 6.182, 9.454], [0.594, 6.655, 8.311], [4.74, 5.052, 4.635], [8.628, 3.614, 0.777], [2.563, 6.677, 0.919], [6.113, 1.869, 2.267], [3.101, 9.574, 9.725], [2.975, 1.791, 7.47], [5.05, 7.126, 9.779], [9.866, 9.792, 9.083], [5.553, 10.139, 7.16], [6.919, 7.052, 6.522], [5.366, 1.7, 9.827], [8.781, 2.335, 8.534], [1.042, 1.572, 4.617], [2.201, 4.025, 9.719], [3.651, 0.204, 4.429], [9.098, 4.875, 6.208], [7.81, 5.912, 3.116], [0.256, 4.746, 3.276], [1.225, 1.024, 10.231]], "O": [[7.265, 0.217, 5.73], [5.132, 3.803, 6.22], [4.98, 6.695, 1.035], [9.016, 6.966, 6.039], [4.657, 0.932, 6.231], [8.713, 6.636, 0.527], [9.564, 6.991, 3.278], [0.942, 5.72, 10.176], [9.309, 2.187, 2.223], [0.845, 8.405, 4.101], [1.488, 3.057, 3.237], [0.431, 7.806, 1.091], [7.312, 0.08, 2.456], [1.308, 2.431, 8.654], [5.02, 6.36, 7.643], [3.019, 7.508, 9.932], [3.355, 4.757, 0.45], [1.664, 7.894, 6.981], [2.956, 8.304, 2.338], [10.178, 10.118, 1.986], [4.449, 4.388, 2.76], [9.826, 7.657, 9.046], [10.721, 4.827, 7.474], [8.473, 2.908, 6.473], [7.071, 8.15, 2.686], [5.061, 9.879, 3.602], [6.195, 8.75, 5.767], [4.155, 1.704, 3.074], [6.587, 2.609, 8.327], [6.02, 5.191, 9.984], [1.949, 10.295, 0.494], [7.021, 4.537, 1.766], [4.048, 3.281, 8.769], [2.427, 5.481, 7.752], [9.985, 0.913, 10.327], [1.085, 10.103, 8.766], [6.88, 7.924, 9.039], [3.572, 0.667, 9.243], [0.866, 5.67, 5.101], [1.879, 2.605, 0.472], [7.381, 1.772, 0.336], [10.388, 9.428, 6.441], [3.548, 6.711, 5.198], [1.851, 0.087, 3.371], [2.042, 2.946, 5.941], [5.146, 9.282, 0.021], [7.473, 5.364, 7.63], [6.377, 10.871, 8.913], [9.134, 0.405, 7.814], [2.095, 0.205, 6.095], [9.93, 1.281, 4.883], [8.917, 9.523, 4.47], [8.924, 4.079, 9.693], [10.306, 4.672, 1.424], [6.62, 5.873, 4.776], [1.926, 5.853, 2.7], [6.976, 2.543, 4.031], [4.027, 8.874, 7.819], [8.395, 9.666, 10.874], [9.251, 4.299, 4.15], [4.939, 2.753, 0.739]], "Sn": [[5.602, 4.418, 8.104], [1.241, 9.44, 2.204], [8.865, 0.539, 1.126], [3.082, 3.072, 1.968], [6.999, 9.736, 4.111]]}}, "structure_relaxed_by_dft": {"cubic_cell_side_angstrom": 10.869, "positions_angstrom": {"Ga": [[5.267, 4.796, 0.938], [6.757, 9.49, 10.029], [10.514, 6.212, 0.482], [8.79, 2.469, 4.054], [10.018, 8.026, 4.907], [9.159, 10.768, 5.966], [1.242, 9.682, 6.925], [3.393, 7.14, 7.036], [1.416, 4.567, 6.449], [2.038, 6.974, 4.108]], "In": [[6.469, 2.172, 6.058], [9.046, 8.343, 1.758], [5.012, 8.518, 1.995], [8.156, 6.153, 9.447], [0.596, 6.652, 8.282], [4.737, 5.036, 4.632], [8.609, 3.596, 0.777], [2.541, 6.666, 0.891], [6.099, 1.89, 2.276], [3.095, 9.567, 9.708], [2.972, 1.794, 7.453], [5.033, 7.121, 9.74], [9.84, 9.761, 9.088], [5.551, 10.125, 7.153], [6.915, 7.046, 6.532], [5.366, 1.693, 9.822], [8.778, 2.322, 8.513], [1.04, 1.587, 4.6], [2.188, 4.018, 9.683], [3.647, 0.215, 4.423], [9.078, 4.86, 6.21], [7.788, 5.884, 3.118], [0.228, 4.777, 3.266], [1.215, 1.022, 10.218]], "O": [[7.254, 0.21, 5.715], [5.119, 3.794, 6.215], [4.971, 6.7, 1.013], [9.006, 6.948, 6.054], [4.649, 0.933, 6.226], [8.67, 6.625, 0.54], [9.566, 6.938, 3.282], [0.942, 5.713, 10.147], [9.268, 2.178, 2.242], [0.847, 8.41, 4.085], [1.457, 3.073, 3.22], [0.418, 7.805, 1.089], [7.277, 0.077, 2.455], [1.29, 2.411, 8.628], [5.02, 6.346, 7.623], [2.996, 7.504, 9.9], [3.357, 4.76, 0.415], [1.666, 7.891, 6.954], [2.938, 8.271, 2.372], [10.156, 10.108, 2.002], [4.433, 4.41, 2.746], [9.808, 7.63, 9.052], [10.717, 4.815, 7.453], [8.475, 2.879, 6.441], [7.051, 8.116, 2.692], [5.039, 9.858, 3.594], [6.181, 8.729, 5.758], [4.139, 1.726, 3.085], [6.584, 2.601, 8.312], [6.023, 5.187, 9.966], [1.965, 10.285, 0.509], [6.999, 4.51, 1.767], [4.039, 3.273, 8.759], [2.443, 5.484, 7.726], [9.965, 0.913, 10.326], [1.075, 10.08, 8.772], [6.879, 7.913, 9.003], [3.584, 0.66, 9.21], [0.885, 5.704, 5.072], [1.893, 2.598, 0.462], [7.361, 1.759, 0.325], [10.364, 9.379, 6.453], [3.572, 6.726, 5.159], [1.851, 0.102, 3.363], [2.064, 2.953, 5.911], [5.128, 9.277, 0.018], [7.463, 5.335, 7.621], [6.389, 10.861, 8.897], [9.121, 0.385, 7.811], [2.085, 0.221, 6.089], [9.924, 1.244, 4.877], [8.897, 9.471, 4.459], [8.908, 4.064, 9.674], [10.285, 4.657, 1.402], [6.612, 5.861, 4.785], [1.926, 5.818, 2.659], [6.95, 2.541, 4.042], [4.03, 8.854, 7.811], [8.386, 9.636, 0.007], [9.229, 4.292, 4.153], [4.925, 2.745, 0.739]], "Sn": [[5.591, 4.405, 8.095], [1.234, 9.442, 2.207], [8.842, 0.533, 1.139], [3.063, 3.096, 1.97], [6.979, 9.71, 4.105]]}}, "run_times": ["r²SCAN response to a field in our DFT code, 4 runs (98 to 100 atoms): 27 to 30 s each on one H100."]}